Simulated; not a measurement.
{"formula": "ReBr3", "space_group": "R-3m", "property": "electronic permittivity and Born charges", "method": {"name": "HSE06 perturbation theory, with the ions held, on the structure from r²SCAN+rVV10", "program": "dft", "known_error": "In our tests of HSE06 on 19 crystals without moments, the electronic permittivity was typically 2% from the measured one, and at worst 35% too low."}, "notes": ["The indices and the reflectance, at normal incidence, hold well below the gap and above the vibrations, and the polarisability is by Clausius and Mossotti's relation. A single permittivity is a mean over directions, and the single index and the reflectance follow from the mean electronic permittivity. The principal indices are listed lowest first, and the birefringence is their spread.", "Tensors have x along a and y in the plane of a and b, and a Born tensor is that of the atom at its site's listed position, with a row for each direction of the field. An element's sites are numbered in the structure's order.", "The structure's stability wasn't tested in HSE06.", "The values leave out spin–orbit coupling."], "caution": "Some of these results are doubtful; see the notes after them.", "structure": {"cell": {"a": 10.658, "c": 21.831}, "sites": [["Re", "18h", 0.076, 0.924, 0.2756], ["Br", "18h", 0.1068, 0.8932, 0.1682], ["Br", "18h", 0.1062, 0.8938, 0.3885], ["Br", "18h", 0.1594, 0.8406, 0.7221]], "relaxed_in": "r²SCAN+rVV10", "starting_structure": "a calculated one from the Materials Cloud three-dimensional crystals database, as copied in the data set Massive Atomic Diversity"}, "values": {"electronic_permittivity": 4.81, "refractive_index": 2.19, "principal_refractive_indices": [2.073, 2.25, 2.25], "birefringence": 0.177, "reflectance_below_the_gap": 0.14, "electronic_polarisability_Å3_per_formula_unit": 15.9, "electronic_permittivity_tensor": [[5.06, 0, 0], [0, 5.06, 0], [0, 0, 4.3]], "born_charges_e": [{"site": "Re", "mean": 1.67, "tensor": [[1.75, -0.72, 0.21], [-0.72, 0.91, -0.12], [0.07, -0.04, 2.37]]}, {"site": "Br1", "mean": -0.55, "tensor": [[-0.16, 0.2, 0.68], [0.2, 0.07, -0.39], [0.47, -0.27, -1.55]]}, {"site": "Br2", "mean": -0.78, "tensor": [[-1.1, 0.79, -0.89], [0.79, -0.19, 0.51], [-0.49, 0.28, -1.03]]}, {"site": "Br3", "mean": -0.35, "tensor": [[-0.87, 0.4, 0.15], [0.4, -0.4, -0.09], [-0.02, 0.01, 0.22]]}]}, "ground_state": {"method": "r²SCAN+rVV10", "program": "dft", "energy_above_hull_meV_per_atom": 0, "magnetic_order": "none"}, "notes_on_the_results": {"notes": ["Where the gap without exact exchange is narrow or closed, as it is here, HSE06's electronic permittivity can be far off.", "The remaining notes are on the crystal's structure and ground state.", "At its size, the gap in r²SCAN+rVV10 is typically 20 to 40% too narrow, by our tests, and can be under half the real one."]}, "run_times": {"this_property": ["HSE06 single point (24 atoms, 16 k-points): 32 s on 16 vCPUs (Intel Xeon).", "HSE06 DFPT permittivity and Born charges with their ground state (24 atoms, 16 k-points, further k-points of its own for the field's response): 2.0 min on 32 vCPUs (AMD EPYC).", "Together these used 73 vCPU-minutes."]}}